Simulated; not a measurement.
{"formula": "Ba5Pd2Bi", "space_group": "I4/mcm", "property": "electric field gradients and quadrupole couplings", "method": {"name": "r²SCAN", "program": "our DFT code", "known_error": "In our tests on 74 crystals, none a known magnet or with a U, 83 quadrupole couplings lay typically 10% from the measured ones, but small ones can be far off, and in four salts with nearly degenerate d orbitals Fe's Mössbauer splittings were mostly 1.6 to 3 times too large."}, "notes": ["The gradients are for atoms at rest. Vzz is the tensor's principal value of largest size. A coupling is the size of eQVzz/h, for the isotope's tabulated quadrupole moment Q (Stone, IAEA, INDC(NDS)-0833, 2021, and for Bi arXiv:2503.19488). A site's number counts its element's sites in the structure's order. The gradients are calculated with harder PAW data than usual, which can change the gradients at elements other than Bi by about a tenth.", "Spin–orbit coupling is left out, which can move the gradients at and beside Bi. In our tests it moved some heavy elements' by next to nothing, and Bi's in Bi₂Se₃ by over half.", "The gradient at Pd is what is left of large parts that cancel. In our repeats of gradients over 0.3 × 10²¹ V/m² that passed our other checks, our DFT code's and VASP's sizes differed by over a quarter at 3 of 36 sites of Pd and 12 of 55 of Pt.", "The gradients are those of the magnetic state, whose order, uneven filling of the orbitals or slight distortion can give a site a gradient or an asymmetry that the structure's symmetry forbids. Where it makes a site's atoms differ, the largest is given. An NQR line leaves out the hyperfine field of that order, which would split it."], "caution": "Some of these results are doubtful; see the notes after them.", "structure": {"cell": {"a": 8.846, "c": 15.628}, "sites": [["Ba", "4c", 0, 0, 0], ["Ba", "16l", 0.1651, 0.6651, 0.1362], ["Pd", "8h", 0.3756, 0.8756, 0], ["Bi", "4a", 0, 0, 0.25]], "relaxed_in": "r²SCAN", "starting_structure": "a guess, made by putting other elements into another crystal's structure, and relaxing or resizing it with learned potentials"}, "values": {"sites": {"Ba1": {"Vzz_1e21_V_per_m2": 0.38, "asymmetry": 0.0, "isotope": "137Ba", "quadrupole_coupling_size_MHz": 2.17, "highest_NQR_line_MHz": 1.08}, "Ba2": {"Vzz_1e21_V_per_m2": 2.54, "asymmetry": 0.43, "isotope": "137Ba", "quadrupole_coupling_size_MHz": 14.5, "highest_NQR_line_MHz": 7.48}, "Pd": {"Vzz_1e21_V_per_m2": -5.6, "asymmetry": 0.02, "isotope": "105Pd", "quadrupole_coupling_size_MHz": 89.4, "highest_NQR_line_MHz": 26.8}, "Bi": {"Vzz_1e21_V_per_m2": 2.02, "asymmetry": 0.0, "Vzz_axis": "along c (towards a neighbouring Ba)", "isotope": "209Bi", "quadrupole_coupling_size_MHz": 20.6, "highest_NQR_line_MHz": 3.44}}}, "ground_state": {"method": "r²SCAN", "program": "our DFT code", "energy_above_hull_meV_per_atom": 37, "magnetic_order": "ferromagnetic", "kind_of_order_is_decided_in_this_method": false}, "notes_on_the_results": {"notes": ["By Löwdin's projections, Bi's p orbital along the axis of Vzz holds 1.29 electrons, and the two across it 1.30 each on average. These counts move charge from anions to cations, so they compare only between sites with like neighbours, and to about 0.03 electron. In our tests an imbalance of under 0.2 electron followed the gradient poorly.", "At Ba1, Ba2 and Pd, a coarser mesh of k-points may change the gradient by up to a quarter, or by 0.04 × 10²¹ V/m² where it is small.", "The remaining notes are on the crystal's structure and ground state.", "The magnetic order is undecided, since a rougher run with opposed spins, which are slight within the atomic spheres, ended near or below parallel spins and wasn't followed up. DFT often gives a metal weak moments that the real one lacks, so this one's may not be real."]}, "run_times": {"this_property": ["Our DFT code, r²SCAN single point with electric field gradients, 2 runs (16 atoms, spin-polarised, 800 eV cutoff): 94 s (144 k-points) and 2.1 min (300 k-points) on 16 vCPUs (AMD EPYC).", "Our DFT code, r²SCAN single point (16 atoms, 144 k-points, spin-polarised): 33 s on 16 vCPUs (AMD EPYC).", "Together these used 67 vCPU-minutes."]}}